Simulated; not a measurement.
{"formula": "Na6O(PO4)Br", "space_group": "F-43m", "property": "effective masses", "method": {"name": "r²SCAN without spin–orbit coupling or phonons, as the bare bands' conductivity masses, averaged over each edge's carriers at 300 K", "program": "The DFT code and BoltzTraP2 26.3.1", "known_error": "We have no test on bands as narrow as its holes', whose masses depend strongly on the functional, and whose real carriers often hop as small polarons, while in our tests the electrons' masses of 12 semiconductors were 8% off HSE06's."}, "notes": ["The distance to the next band is the least at one k-point, among the states within 0.1 eV of the edge.", "Values are capped at 50 mₑ. A heavier mass is only rough, and the interpolation's noise can make it far too light.", "The remaining notes are on the crystal's structure and ground state.", "The gap in r²SCAN is typically 20 to 30% too narrow, by our tests."], "values": {"electron_mass_mₑ": 0.45, "electron_density_of_states_mass_mₑ": 0.44, "effective_density_of_conduction_states_at_300_K_per_cm3": 7.4e+18, "conduction_bottom_at": "Γ", "distance_to_the_next_conduction_band_eV": 2.88, "hole_mass_mₑ": "over 50", "hole_density_of_states_mass_mₑ": 50, "effective_density_of_valence_states_at_300_K_per_cm3": 8.9e+21, "valence_top_at": "W", "distance_to_the_next_valence_band_eV": 0.0}, "structure": {"cell": {"a": 9.378}, "sites": [["Na", "24f", 0.2359, 0, 0], ["P", "4c", 0.25, 0.25, 0.25], ["O", "4a", 0, 0, 0], ["O", "16e", 0.3456, 0.3456, 0.3456], ["Br", "4d", 0.75, 0.75, 0.75]], "relaxed_in": "r²SCAN", "starting_structure": "a calculated one, made by putting other elements into a structure from the Materials Project or the Crystallography Open Database and relaxing it with the learned potential PET-OMat"}, "ground_state": {"method": "r²SCAN", "program": "dft", "energy_above_hull_meV_per_atom": 18, "magnetic_order": "none"}, "notes_on_the_results": {"notes": ["Holes, whose edge lies at W: 67 mₑ in all directions. Their density-of-states mass, with all bands and valleys, is 50.0 mₑ. At the edge's own wavevector, the next band lies 0.06 eV lower. Among the states within 0.1 eV of the edge, that vertical distance falls to zero."]}, "run_times": {"this_property": ["r²SCAN single point with band energies, 3 runs (13 atoms, 4×4×4 k-mesh): from 9 s (bands at 20 k-points) to 35 s (bands at 68 k-points) on 4 vCPUs, summing to 53 s.", "r²SCAN single point with band energies, 2 runs (13 atoms, 4×4×4 k-mesh, bands at 320 k-points): 13 to 21 s each on 16 vCPUs (AMD EPYC).", "BoltzTraP2, band interpolation and Boltzmann transport (13 atoms, 4 bands, 72 irreducible k-points): 5 s on 4 vCPUs (Intel Xeon).", "Together these used 13 vCPU-minutes."]}}